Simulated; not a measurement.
{"material": "amorphous Zr₀.₈Si₀.₂O₂ on 4H-SiC", "family": "amorphous insulators on GaN and silicon carbide", "design": {"channel": "4H-SiC", "host": "Zr", "guest": "Si", "share": 0.2, "nitrogen": 0}, "what": "one periodic stack of amorphous Zr₀.₈Si₀.₂O₂ and 4H-SiC(0001), with two interfaces", "formula": "Zr24C120H24O72Si126", "method": "Quenched from the melt with the learned potential PET-MAD, and partly relaxed in r²SCAN with the channel's inner planes held. The barriers use this stack's line-up, HSE06 edges for the channel, and dielectric-dependent PBE0 edges for the vibrating glass. The channel is two mirrored halves, whose backs are capped with hydrogen and face each other across a gap.", "check_against_measurements": {"summary": "Barriers for holes were compared with 18 photoemission values from three groups, mostly of simple oxides on GaN. A change of insulator within one group's values was 0.63 eV off, against 1.03 eV for predicting no change, but among the metal oxides alone it was hardly better than predicting no change. Barriers for electrons failed the same check (1.6 eV off, no better than no change), and oxynitrides, the interface's own dipole and the other properties are unchecked.", "properties": {"barrier for holes": {"bar": "missed, with an error in a change of 0.63 eV, where 0.5 was allowed and predicting no change gives 1.03", "least_change_taken_as_resolved": "0.65 eV"}}, "failed": {"barrier for electrons": "an error in a change of 1.63 eV, against a bar of 0.50 and 1.60 for predicting no change"}}, "known_limit": "Against 12 measured cases on GaN and SiC, ten of this method's conduction edges were within about 0.8 eV, as often high as low. MgO's was about 3 eV too low, and that of an oxide of Al and Ti 1.5 eV too high. So a change in the barrier for electrons between insulators was no better than predicting none.", "caveats": ["By our own rule, a cell is partly crystallised if its cations' strongest Bragg peak is over half a perfect crystal's. Glassy ones have 0.15 to 0.4 of it, and some lie between.", "The hybrid's gaps of these glasses can miss those of real films by about 2 eV either way. Silica's is 9.9 eV against a measured 8.9 (Afanas'ev and Stesmans, 2000), and MgO's barriers on GaN are 2.3 eV for holes and 0.1 for electrons, against a measured 1.2 and 2.8 (Supardan and colleagues, 2019)."], "quench_ps": 13.8, "partly_crystallised": false, "strongest_bragg_peak_of_the_cations": 0.359, "barriers_ev": {"electrons": 0.994, "holes": 1.969}, "r2scan_gap_at_one_k_point_ev": 1.353, "largest_force_left_ev_angstrom": 0.096, "structure_from_learned_potential": {"lattice_angstrom": [[9.228, 5.328, 0.0], [-9.228, 5.328, 0.0], [0.0, 0.0, 43.085]], "sites_fractional": [["Si", 0.0005, 0.5031, 0.636], ["Si", 0.1669, 0.8366, 0.6366], ["Si", 0.0005, 0.0024, 0.6362], ["Si", 0.1645, 0.3352, 0.6374], ["Si", 0.3299, 0.666, 0.6371], ["Si", 0.3311, 0.1667, 0.6352], ["Si", 0.492, 0.4985, 0.639], ["Si", 0.6631, 0.8339, 0.637], ["Si", 0.493, 0.996, 0.6352], ["Si", 0.6673, 0.3304, 0.6366], ["Si", 0.8313, 0.6687, 0.6366], ["Si", 0.8313, 0.1666, 0.636], ["C", 0.1667, 0.6695, 0.6217], ["C", 0.3307, 0.0004, 0.6205], ["C", 0.1654, 0.1692, 0.6215], ["C", 0.3303, 0.5008, 0.622], ["C", 0.4966, 0.8314, 0.6216], ["C", 0.501, 0.3356, 0.6231], ["C", 0.6622, 0.6655, 0.6232], ["C", 0.8315, 0.9998, 0.6223], ["C", 0.6633, 0.1635, 0.6214], ["C", 0.8315, 0.5006, 0.6223], ["C", 0.9991, 0.8344, 0.622], ["C", 0.9979, 0.3339, 0.622], ["Si", 0.1671, 0.6673, 0.5779], ["Si", 0.3326, 0.9997, 0.5773], ["Si", 0.1663, 0.1673, 0.5778], ["Si", 0.3329, 0.5003, 0.5782], ["Si", 0.4991, 0.8325, 0.5778], ["Si", 0.5005, 0.3344, 0.5784], ["Si", 0.6652, 0.6661, 0.5785], ["Si", 0.8329, 0.9999, 0.578], ["Si", 0.666, 0.166, 0.5776], ["Si", 0.8328, 0.5001, 0.578], ["Si", 0.0001, 0.8335, 0.5779], ["Si", 0.9998, 0.3334, 0.578], ["C", 0.1667, 0.5, 0.5631], ["C", 0.3333, 0.8333, 0.5631], ["C", 0.1667, 1.0, 0.5631], ["C", 0.3333, 0.3333, 0.5631], ["C", 0.5, 0.6667, 0.5631], ["C", 0.5, 0.1667, 0.5631], ["C", 0.6667, 0.5, 0.5631], ["C", 0.8333, 0.8333, 0.5631], ["C", 0.6667, 1.0, 0.5631], ["C", 0.8333, 0.3333, 0.5631], ["C", 0.0, 0.6667, 0.5631], ["C", 0.0, 0.1667, 0.5631], ["Si", 0.1667, 0.5, 0.5192], ["Si", 0.3333, 0.8333, 0.5192], ["Si", 0.1667, 1.0, 0.5192], ["Si", 0.3333, 0.3333, 0.5192], ["Si", 0.5, 0.6667, 0.5192], ["Si", 0.5, 0.1667, 0.5192], ["Si", 0.6667, 0.5, 0.5192], ["Si", 0.8333, 0.8333, 0.5192], ["Si", 0.6667, 1.0, 0.5192], ["Si", 0.8333, 0.3333, 0.5192], ["Si", 0.0, 0.6667, 0.5192], ["Si", 0.0, 0.1667, 0.5192], ["C", 0.1667, 0.6667, 0.5045], ["C", 0.3333, 0.0, 0.5045], ["C", 0.1667, 0.1667, 0.5045], ["C", 0.3333, 0.5, 0.5045], ["C", 0.5, 0.8333, 0.5045], ["C", 0.5, 0.3333, 0.5045], ["C", 0.6667, 0.6667, 0.5045], ["C", 0.8333, 0.0, 0.5045], ["C", 0.6667, 0.1667, 0.5045], ["C", 0.8333, 0.5, 0.5045], ["C", 0.0, 0.8333, 0.5045], ["C", 0.0, 0.3333, 0.5045], ["Si", 0.1667, 0.6667, 0.4607], ["Si", 0.3333, 0.0, 0.4607], ["Si", 0.1667, 0.1667, 0.4607], ["Si", 0.3333, 0.5, 0.4607], ["Si", 0.5, 0.8333, 0.4607], ["Si", 0.5, 0.3333, 0.4607], ["Si", 0.6667, 0.6667, 0.4607], ["Si", 0.8333, 0.0, 0.4607], ["Si", 0.6667, 0.1667, 0.4607], ["Si", 0.8333, 0.5, 0.4607], ["Si", 0.0, 0.8333, 0.4607], ["Si", 0.0, 0.3333, 0.4607], ["C", 1.0, 0.5, 0.4463], ["C", 0.1667, 0.8333, 0.4463], ["C", 0.0, 0.0, 0.4463], ["C", 0.1667, 0.3333, 0.4463], ["C", 0.3333, 0.6667, 0.4463], ["C", 0.3333, 0.1667, 0.4463], ["C", 0.5, 0.5, 0.4463], ["C", 0.6667, 0.8333, 0.4463], ["C", 0.5, 1.0, 0.4463], ["C", 0.6667, 0.3333, 0.4463], ["C", 0.8333, 0.6667, 0.4463], ["C", 0.8333, 0.1667, 0.4463], ["Si", 1.0, 0.5, 0.4023], ["Si", 0.1667, 0.8333, 0.4023], ["Si", 0.0, 0.0, 0.4023], ["Si", 0.1667, 0.3333, 0.4023], ["Si", 0.3333, 0.6667, 0.4023], ["Si", 0.3333, 0.1667, 0.4023], ["Si", 0.5, 0.5, 0.4023], ["Si", 0.6667, 0.8333, 0.4023], ["Si", 0.5, 1.0, 0.4023], ["Si", 0.6667, 0.3333, 0.4023], ["Si", 0.8333, 0.6667, 0.4023], ["Si", 0.8333, 0.1667, 0.4023], ["C", 0.1667, 0.6667, 0.3877], ["C", 0.3333, 0.0, 0.3877], ["C", 0.1667, 0.1667, 0.3877], ["C", 0.3333, 0.5, 0.3877], ["C", 0.5, 0.8333, 0.3877], ["C", 0.5, 0.3333, 0.3877], ["C", 0.6667, 0.6667, 0.3877], ["C", 0.8333, 0.0, 0.3877], ["C", 0.6667, 0.1667, 0.3877], ["C", 0.8333, 0.5, 0.3877], ["C", 0.0, 0.8333, 0.3877], ["C", 0.0, 0.3333, 0.3877], ["H", 0.1667, 0.6667, 0.3628], ["H", 0.3333, 0.0, 0.3628], ["H", 0.1667, 0.1667, 0.3628], ["H", 0.3333, 0.5, 0.3628], ["H", 0.5, 0.8333, 0.3628], ["H", 0.5, 0.3333, 0.3628], ["H", 0.6667, 0.6667, 0.3628], ["H", 0.8333, 0.0, 0.3628], ["H", 0.6667, 0.1667, 0.3628], ["H", 0.8333, 0.5, 0.3628], ["H", 0.0, 0.8333, 0.3628], ["H", 0.0, 0.3333, 0.3628], ["Si", 0.9988, 0.5007, 0.0001], ["Si", 0.1652, 0.8341, 0.9999], ["Si", 0.0042, 0.003, 0.9998], ["Si", 0.1662, 0.3346, 0.997], ["Si", 0.3313, 0.668, 0.9989], ["Si", 0.3354, 0.1739, 0.9997], ["Si", 0.5057, 0.5054, 0.9998], ["Si", 0.6713, 0.8343, 0.0005], ["Si", 0.5008, 0.0032, 0.0077], ["Si", 0.6656, 0.3386, 0.9989], ["Si", 0.8354, 0.6701, 0.0019], ["Si", 0.8353, 0.1696, 0.9994], ["C", 0.1668, 0.6684, 0.0142], ["C", 0.3336, 0.0035, 0.0144], ["C", 0.1688, 0.1709, 0.0143], ["C", 0.3349, 0.5022, 0.0126], ["C", 0.5017, 0.8351, 0.0137], ["C", 0.5012, 0.3374, 0.0143], ["C", 0.6676, 0.669, 0.0163], ["C", 0.8351, 0.0026, 0.0138], ["C", 0.6676, 0.1713, 0.0143], ["C", 0.832, 0.5006, 0.0149], ["C", 0.0018, 0.8358, 0.0154], ["C", 0.0017, 0.3346, 0.0143], ["Si", 0.1661, 0.6663, 0.0582], ["Si", 0.3327, 0.0007, 0.0591], ["Si", 0.167, 0.1681, 0.058], ["Si", 0.3329, 0.4997, 0.0575], ["Si", 0.5001, 0.8327, 0.0589], ["Si", 0.5003, 0.3347, 0.0583], ["Si", 0.6668, 0.6668, 0.0591], ["Si", 0.8344, 0.0006, 0.0581], ["Si", 0.6675, 0.1684, 0.0591], ["Si", 0.8329, 0.5, 0.0584], ["Si", 0.0002, 0.8336, 0.0587], ["Si", 0.001, 0.3334, 0.0579], ["C", 0.1667, 0.5, 0.0729], ["C", 0.3333, 0.8333, 0.0729], ["C", 0.1667, 1.0, 0.0729], ["C", 0.3333, 0.3333, 0.0729], ["C", 0.5, 0.6667, 0.0729], ["C", 0.5, 0.1667, 0.0729], ["C", 0.6667, 0.5, 0.0729], ["C", 0.8333, 0.8333, 0.0729], ["C", 0.6667, 1.0, 0.0729], ["C", 0.8333, 0.3333, 0.0729], ["C", 0.0, 0.6667, 0.0729], ["C", 0.0, 0.1667, 0.0729], ["Si", 0.1667, 0.5, 0.1169], ["Si", 0.3333, 0.8333, 0.1169], ["Si", 0.1667, 1.0, 0.1169], ["Si", 0.3333, 0.3333, 0.1169], ["Si", 0.5, 0.6667, 0.1169], ["Si", 0.5, 0.1667, 0.1169], ["Si", 0.6667, 0.5, 0.1169], ["Si", 0.8333, 0.8333, 0.1169], ["Si", 0.6667, 1.0, 0.1169], ["Si", 0.8333, 0.3333, 0.1169], ["Si", 0.0, 0.6667, 0.1169], ["Si", 0.0, 0.1667, 0.1169], ["C", 0.1667, 0.6667, 0.1315], ["C", 0.3333, 0.0, 0.1315], ["C", 0.1667, 0.1667, 0.1315], ["C", 0.3333, 0.5, 0.1315], ["C", 0.5, 0.8333, 0.1315], ["C", 0.5, 0.3333, 0.1315], ["C", 0.6667, 0.6667, 0.1315], ["C", 0.8333, 0.0, 0.1315], ["C", 0.6667, 0.1667, 0.1315], ["C", 0.8333, 0.5, 0.1315], ["C", 0.0, 0.8333, 0.1315], ["C", 0.0, 0.3333, 0.1315], ["Si", 0.1667, 0.6667, 0.1753], ["Si", 0.3333, 0.0, 0.1753], ["Si", 0.1667, 0.1667, 0.1753], ["Si", 0.3333, 0.5, 0.1753], ["Si", 0.5, 0.8333, 0.1753], ["Si", 0.5, 0.3333, 0.1753], ["Si", 0.6667, 0.6667, 0.1753], ["Si", 0.8333, 0.0, 0.1753], ["Si", 0.6667, 0.1667, 0.1753], ["Si", 0.8333, 0.5, 0.1753], ["Si", 0.0, 0.8333, 0.1753], ["Si", 0.0, 0.3333, 0.1753], ["C", 1.0, 0.5, 0.1898], ["C", 0.1667, 0.8333, 0.1898], ["C", 0.0, 0.0, 0.1898], ["C", 0.1667, 0.3333, 0.1898], ["C", 0.3333, 0.6667, 0.1898], ["C", 0.3333, 0.1667, 0.1898], ["C", 0.5, 0.5, 0.1898], ["C", 0.6667, 0.8333, 0.1898], ["C", 0.5, 1.0, 0.1898], ["C", 0.6667, 0.3333, 0.1898], ["C", 0.8333, 0.6667, 0.1898], ["C", 0.8333, 0.1667, 0.1898], ["Si", 1.0, 0.5, 0.2338], ["Si", 0.1667, 0.8333, 0.2338], ["Si", 0.0, 0.0, 0.2338], ["Si", 0.1667, 0.3333, 0.2338], ["Si", 0.3333, 0.6667, 0.2338], ["Si", 0.3333, 0.1667, 0.2338], ["Si", 0.5, 0.5, 0.2338], ["Si", 0.6667, 0.8333, 0.2338], ["Si", 0.5, 1.0, 0.2338], ["Si", 0.6667, 0.3333, 0.2338], ["Si", 0.8333, 0.6667, 0.2338], ["Si", 0.8333, 0.1667, 0.2338], ["C", 0.1667, 0.6667, 0.2484], ["C", 0.3333, 0.0, 0.2484], ["C", 0.1667, 0.1667, 0.2484], ["C", 0.3333, 0.5, 0.2484], ["C", 0.5, 0.8333, 0.2484], ["C", 0.5, 0.3333, 0.2484], ["C", 0.6667, 0.6667, 0.2484], ["C", 0.8333, 0.0, 0.2484], ["C", 0.6667, 0.1667, 0.2484], ["C", 0.8333, 0.5, 0.2484], ["C", 0.0, 0.8333, 0.2484], ["C", 0.0, 0.3333, 0.2484], ["H", 0.1667, 0.6667, 0.2732], ["H", 0.3333, 0.0, 0.2732], ["H", 0.1667, 0.1667, 0.2732], ["H", 0.3333, 0.5, 0.2732], ["H", 0.5, 0.8333, 0.2732], ["H", 0.5, 0.3333, 0.2732], ["H", 0.6667, 0.6667, 0.2732], ["H", 0.8333, 0.0, 0.2732], ["H", 0.6667, 0.1667, 0.2732], ["H", 0.8333, 0.5, 0.2732], ["H", 0.0, 0.8333, 0.2732], ["H", 0.0, 0.3333, 0.2732], ["O", 0.0042, 0.5251, 0.8468], ["O", 0.5404, 0.6253, 0.8482], ["Zr", 0.064, 0.6748, 0.8824], ["Zr", 0.0219, 0.0541, 0.7181], ["O", 0.5953, 0.9445, 0.8679], ["Zr", 0.0367, 0.9634, 0.8634], ["O", 0.1637, 0.3329, 0.9592], ["O", 0.8426, 0.9184, 0.8663], ["O", 0.2874, 0.8896, 0.8615], ["O", 0.6681, 0.1464, 0.7818], ["O", 0.0907, 0.2726, 0.7936], ["O", 0.4316, 0.8895, 0.8044], ["O", 0.1347, 0.2658, 0.7345], ["O", 0.5153, 0.2443, 0.7229], ["Zr", 0.5047, 0.8313, 0.7048], ["O", 0.8216, 0.1771, 0.9625], ["O", 0.4751, 0.9819, 0.6732], ["O", 0.4641, 0.4902, 0.6765], ["O", 0.4282, 0.6535, 0.7327], ["O", 0.9695, 0.445, 0.7887], ["Zr", 0.0935, 0.4092, 0.8258], ["Si", 0.6847, 0.6762, 0.9477], ["O", 0.3721, 0.388, 0.907], ["Zr", 0.8116, 0.8648, 0.7729], ["Zr", 0.846, 0.3391, 0.9339], ["O", 0.1637, 0.0586, 0.8259], ["O", 0.1997, 0.6459, 0.9084], ["O", 0.1043, 0.1141, 0.901], ["Zr", 0.2543, 0.9203, 0.816], ["O", 0.7391, 0.4462, 0.8259], ["Zr", 0.5077, 0.3178, 0.9219], ["O", 0.3414, 0.178, 0.9618], ["O", 0.3256, 0.8443, 0.7278], ["O", 0.6596, 0.3363, 0.9607], ["O", 0.6491, 0.837, 0.675], ["Zr", 0.3406, 0.7283, 0.7729], ["Zr", 0.0009, 0.3419, 0.7535], ["O", 0.8398, 0.8348, 0.7245], ["O", 0.669, 0.8099, 0.9629], ["O", 0.8263, 0.1718, 0.6746], ["Zr", 0.123, 0.6688, 0.705], ["O", 0.6539, 0.2249, 0.9047], ["Zr", 0.4694, 0.0247, 0.8862], ["Si", 0.5598, 0.3994, 0.7382], ["O", 0.0036, 0.0104, 0.674], ["O", 0.403, 0.3294, 0.8152], ["Zr", 0.3121, 0.4572, 0.7096], ["O", 0.874, 0.5086, 0.8995], ["Zr", 0.9319, 0.609, 0.8049], ["O", 0.6497, 0.4097, 0.7691], ["O", 0.3609, 0.1209, 0.9062], ["O", 0.8228, 0.6753, 0.9642], ["Zr", 0.1513, 0.3139, 0.9112], ["Zr", 0.5527, 0.2718, 0.8024], ["Zr", 0.6732, 0.0466, 0.8259], ["O", 0.5605, 0.1594, 0.8426], ["Zr", 0.6365, 0.7757, 0.8791], ["O", 0.3997, 0.3814, 0.746], ["Si", 0.749, 0.2378, 0.6967], ["O", 0.0209, 0.0079, 0.7704], ["O", 0.172, 0.8528, 0.9629], ["O", 0.6655, 0.5522, 0.7214], ["O", 0.021, 0.0068, 0.9625], ["O", 0.3345, 0.6761, 0.9618], ["O", 0.0219, 0.7725, 0.8404], ["O", 0.1661, 0.3421, 0.675], ["O", 0.3286, 0.1562, 0.6726], ["O", 0.2038, 0.0594, 0.7301], ["Si", 0.3551, 0.7345, 0.9261], ["O", 0.4163, 0.9079, 0.9252], ["O", 0.7405, 0.9225, 0.8088], ["O", 0.856, 0.102, 0.7478], ["O", 0.4689, 0.7039, 0.9088], ["O", 0.5401, 0.5216, 0.9613], ["O", 0.5761, 0.387, 0.8776], ["O", 0.0105, 0.5189, 0.6735], ["O", 0.2043, 0.3805, 0.8617], ["O", 0.3606, 0.1002, 0.7853], ["O", 0.5975, 0.8876, 0.7536], ["O", 0.1534, 0.7478, 0.7876], ["Zr", 0.2197, 0.1869, 0.7781], ["Zr", 0.4211, 0.4231, 0.8575], ["O", 0.8461, 0.2346, 0.8408], ["O", 0.1585, 0.5302, 0.7339], ["O", 0.7042, 0.6806, 0.9116], ["Zr", 0.7694, 0.3576, 0.8639], ["Si", 0.6881, 0.0644, 0.7522], ["Si", 0.8235, 0.6807, 0.7114], ["O", 0.6314, 0.0862, 0.718], ["O", 0.8496, 0.3362, 0.7245], ["O", 0.2676, 0.5694, 0.8033], ["O", 0.9679, 0.3128, 0.9035], ["Zr", 0.1689, 0.0017, 0.9343], ["O", 0.176, 0.8424, 0.6751], ["O", 0.9835, 0.493, 0.963], ["O", 0.0589, 0.8485, 0.9007], ["Zr", 0.3651, 0.0553, 0.7062], ["O", 0.3271, 0.668, 0.6765], ["O", 0.6828, 0.3143, 0.6747], ["O", 0.9585, 0.6705, 0.7263], ["O", 0.8356, 0.6789, 0.6743], ["O", 0.8283, 0.7046, 0.7881]]}, "structure_after_r2scan": {"lattice_angstrom": [[9.228, 5.328, 0.0], [-9.228, 5.328, 0.0], [0.0, 0.0, 43.085]], "sites_fractional": [["Si", 0.0001, 0.5011, 0.6354], ["Si", 0.1664, 0.8344, 0.6364], ["Si", 0.9999, 0.0008, 0.636], ["Si", 0.1647, 0.3337, 0.6369], ["Si", 0.3303, 0.6646, 0.6365], ["Si", 0.331, 0.1645, 0.6352], ["Si", 0.4926, 0.4965, 0.6384], ["Si", 0.6635, 0.8323, 0.6363], ["Si", 0.4937, 0.9947, 0.6348], ["Si", 0.6678, 0.3286, 0.6364], ["Si", 0.8307, 0.6665, 0.6362], ["Si", 0.8314, 0.1653, 0.6355], ["C", 0.1665, 0.6678, 0.6214], ["C", 0.3306, 0.9987, 0.6205], ["C", 0.1655, 0.1676, 0.6215], ["C", 0.3306, 0.4994, 0.6217], ["C", 0.497, 0.8303, 0.6212], ["C", 0.5011, 0.3335, 0.6231], ["C", 0.6625, 0.6641, 0.6228], ["C", 0.8318, 0.9987, 0.622], ["C", 0.6634, 0.162, 0.6211], ["C", 0.8313, 0.4992, 0.622], ["C", 0.9987, 0.8328, 0.6221], ["C", 0.9978, 0.3324, 0.6217], ["Si", 0.1671, 0.6671, 0.5777], ["Si", 0.3325, 0.9994, 0.5773], ["Si", 0.1664, 0.167, 0.5778], ["Si", 0.3329, 0.5, 0.578], ["Si", 0.4992, 0.8323, 0.5776], ["Si", 0.5006, 0.3339, 0.5784], ["Si", 0.6653, 0.6657, 0.5784], ["Si", 0.833, 0.9997, 0.5779], ["Si", 0.6659, 0.1657, 0.5775], ["Si", 0.8326, 0.4997, 0.5779], ["Si", 0.0001, 0.8333, 0.578], ["Si", 0.9999, 0.3332, 0.5778], ["C", 0.1667, 0.5, 0.5631], ["C", 0.3333, 0.8333, 0.5631], ["C", 0.1667, 1.0, 0.5631], ["C", 0.3333, 0.3333, 0.5631], ["C", 0.5, 0.6667, 0.5631], ["C", 0.5, 0.1667, 0.5631], ["C", 0.6667, 0.5, 0.5631], ["C", 0.8333, 0.8333, 0.5631], ["C", 0.6667, 1.0, 0.5631], ["C", 0.8333, 0.3333, 0.5631], ["C", 0.0, 0.6667, 0.5631], ["C", 0.0, 0.1667, 0.5631], ["Si", 0.1667, 0.5, 0.5192], ["Si", 0.3333, 0.8333, 0.5192], ["Si", 0.1667, 1.0, 0.5192], ["Si", 0.3333, 0.3333, 0.5192], ["Si", 0.5, 0.6667, 0.5192], ["Si", 0.5, 0.1667, 0.5192], ["Si", 0.6667, 0.5, 0.5192], ["Si", 0.8333, 0.8333, 0.5192], ["Si", 0.6667, 1.0, 0.5192], ["Si", 0.8333, 0.3333, 0.5192], ["Si", 0.0, 0.6667, 0.5192], ["Si", 0.0, 0.1667, 0.5192], ["C", 0.1667, 0.6667, 0.5045], ["C", 0.3333, 0.0, 0.5045], ["C", 0.1667, 0.1667, 0.5045], ["C", 0.3333, 0.5, 0.5045], ["C", 0.5, 0.8333, 0.5045], ["C", 0.5, 0.3333, 0.5045], ["C", 0.6667, 0.6667, 0.5045], ["C", 0.8333, 0.0, 0.5045], ["C", 0.6667, 0.1667, 0.5045], ["C", 0.8333, 0.5, 0.5045], ["C", 0.0, 0.8333, 0.5045], ["C", 0.0, 0.3333, 0.5045], ["Si", 0.1667, 0.6667, 0.4607], ["Si", 0.3333, 0.0, 0.4607], ["Si", 0.1667, 0.1667, 0.4607], ["Si", 0.3333, 0.5, 0.4607], ["Si", 0.5, 0.8333, 0.4607], ["Si", 0.5, 0.3333, 0.4607], ["Si", 0.6667, 0.6667, 0.4607], ["Si", 0.8333, 0.0, 0.4607], ["Si", 0.6667, 0.1667, 0.4607], ["Si", 0.8333, 0.5, 0.4607], ["Si", 0.0, 0.8333, 0.4607], ["Si", 0.0, 0.3333, 0.4607], ["C", 1.0, 0.5, 0.4463], ["C", 0.1667, 0.8333, 0.4463], ["C", 0.0, 0.0, 0.4463], ["C", 0.1667, 0.3333, 0.4463], ["C", 0.3333, 0.6667, 0.4463], ["C", 0.3333, 0.1667, 0.4463], ["C", 0.5, 0.5, 0.4463], ["C", 0.6667, 0.8333, 0.4463], ["C", 0.5, 1.0, 0.4463], ["C", 0.6667, 0.3333, 0.4463], ["C", 0.8333, 0.6667, 0.4463], ["C", 0.8333, 0.1667, 0.4463], ["Si", 1.0, 0.5, 0.4023], ["Si", 0.1667, 0.8333, 0.4023], ["Si", 0.0, 0.0, 0.4023], ["Si", 0.1667, 0.3333, 0.4023], ["Si", 0.3333, 0.6667, 0.4023], ["Si", 0.3333, 0.1667, 0.4023], ["Si", 0.5, 0.5, 0.4023], ["Si", 0.6667, 0.8333, 0.4023], ["Si", 0.5, 1.0, 0.4023], ["Si", 0.6667, 0.3333, 0.4023], ["Si", 0.8333, 0.6667, 0.4023], ["Si", 0.8333, 0.1667, 0.4023], ["C", 0.1667, 0.6667, 0.3877], ["C", 0.3333, 0.0, 0.3877], ["C", 0.1667, 0.1667, 0.3877], ["C", 0.3333, 0.5, 0.3877], ["C", 0.5, 0.8333, 0.3877], ["C", 0.5, 0.3333, 0.3877], ["C", 0.6667, 0.6667, 0.3877], ["C", 0.8333, 0.0, 0.3877], ["C", 0.6667, 0.1667, 0.3877], ["C", 0.8333, 0.5, 0.3877], ["C", 0.0, 0.8333, 0.3877], ["C", 0.0, 0.3333, 0.3877], ["H", 0.1667, 0.6667, 0.3628], ["H", 0.3333, 0.0, 0.3628], ["H", 0.1667, 0.1667, 0.3628], ["H", 0.3333, 0.5, 0.3628], ["H", 0.5, 0.8333, 0.3628], ["H", 0.5, 0.3333, 0.3628], ["H", 0.6667, 0.6667, 0.3628], ["H", 0.8333, 0.0, 0.3628], ["H", 0.6667, 0.1667, 0.3628], ["H", 0.8333, 0.5, 0.3628], ["H", 0.0, 0.8333, 0.3628], ["H", 0.0, 0.3333, 0.3628], ["Si", 0.9994, 0.4994, 0.9998], ["Si", 0.1663, 0.8326, 0.9998], ["Si", 0.0046, 0.0013, 0.9993], ["Si", 0.1665, 0.333, 0.9967], ["Si", 0.332, 0.6659, 0.9987], ["Si", 0.336, 0.172, 0.9996], ["Si", 0.5059, 0.5038, 0.9996], ["Si", 0.6714, 0.8326, 0.0002], ["Si", 0.5011, 0.0016, 0.0073], ["Si", 0.6665, 0.3369, 0.9989], ["Si", 0.8361, 0.6687, 0.0018], ["Si", 0.8353, 0.1673, 0.9994], ["C", 0.1677, 0.667, 0.014], ["C", 0.3342, 0.0022, 0.0145], ["C", 0.169, 0.1694, 0.014], ["C", 0.3354, 0.5006, 0.0125], ["C", 0.5019, 0.8335, 0.0135], ["C", 0.5017, 0.336, 0.0142], ["C", 0.6681, 0.6676, 0.0161], ["C", 0.8356, 0.0008, 0.0136], ["C", 0.668, 0.1695, 0.0142], ["C", 0.8332, 0.4998, 0.0147], ["C", 0.0024, 0.8345, 0.0152], ["C", 0.002, 0.3334, 0.014], ["Si", 0.1661, 0.6659, 0.058], ["Si", 0.3328, 0.0004, 0.059], ["Si", 0.167, 0.1678, 0.0578], ["Si", 0.3329, 0.4992, 0.0573], ["Si", 0.5002, 0.8327, 0.0589], ["Si", 0.5003, 0.3344, 0.0582], ["Si", 0.6669, 0.6666, 0.059], ["Si", 0.8345, 0.0001, 0.0579], ["Si", 0.6673, 0.1679, 0.059], ["Si", 0.8329, 0.4998, 0.0583], ["Si", 0.0002, 0.8333, 0.0585], ["Si", 0.0011, 0.3331, 0.0577], ["C", 0.1667, 0.5, 0.0729], ["C", 0.3333, 0.8333, 0.0729], ["C", 0.1667, 1.0, 0.0729], ["C", 0.3333, 0.3333, 0.0729], ["C", 0.5, 0.6667, 0.0729], ["C", 0.5, 0.1667, 0.0729], ["C", 0.6667, 0.5, 0.0729], ["C", 0.8333, 0.8333, 0.0729], ["C", 0.6667, 1.0, 0.0729], ["C", 0.8333, 0.3333, 0.0729], ["C", 0.0, 0.6667, 0.0729], ["C", 0.0, 0.1667, 0.0729], ["Si", 0.1667, 0.5, 0.1169], ["Si", 0.3333, 0.8333, 0.1169], ["Si", 0.1667, 1.0, 0.1169], ["Si", 0.3333, 0.3333, 0.1169], ["Si", 0.5, 0.6667, 0.1169], ["Si", 0.5, 0.1667, 0.1169], ["Si", 0.6667, 0.5, 0.1169], ["Si", 0.8333, 0.8333, 0.1169], ["Si", 0.6667, 1.0, 0.1169], ["Si", 0.8333, 0.3333, 0.1169], ["Si", 0.0, 0.6667, 0.1169], ["Si", 0.0, 0.1667, 0.1169], ["C", 0.1667, 0.6667, 0.1315], ["C", 0.3333, 0.0, 0.1315], ["C", 0.1667, 0.1667, 0.1315], ["C", 0.3333, 0.5, 0.1315], ["C", 0.5, 0.8333, 0.1315], ["C", 0.5, 0.3333, 0.1315], ["C", 0.6667, 0.6667, 0.1315], ["C", 0.8333, 0.0, 0.1315], ["C", 0.6667, 0.1667, 0.1315], ["C", 0.8333, 0.5, 0.1315], ["C", 0.0, 0.8333, 0.1315], ["C", 0.0, 0.3333, 0.1315], ["Si", 0.1667, 0.6667, 0.1753], ["Si", 0.3333, 0.0, 0.1753], ["Si", 0.1667, 0.1667, 0.1753], ["Si", 0.3333, 0.5, 0.1753], ["Si", 0.5, 0.8333, 0.1753], ["Si", 0.5, 0.3333, 0.1753], ["Si", 0.6667, 0.6667, 0.1753], ["Si", 0.8333, 0.0, 0.1753], ["Si", 0.6667, 0.1667, 0.1753], ["Si", 0.8333, 0.5, 0.1753], ["Si", 0.0, 0.8333, 0.1753], ["Si", 0.0, 0.3333, 0.1753], ["C", 1.0, 0.5, 0.1898], ["C", 0.1667, 0.8333, 0.1898], ["C", 0.0, 0.0, 0.1898], ["C", 0.1667, 0.3333, 0.1898], ["C", 0.3333, 0.6667, 0.1898], ["C", 0.3333, 0.1667, 0.1898], ["C", 0.5, 0.5, 0.1898], ["C", 0.6667, 0.8333, 0.1898], ["C", 0.5, 1.0, 0.1898], ["C", 0.6667, 0.3333, 0.1898], ["C", 0.8333, 0.6667, 0.1898], ["C", 0.8333, 0.1667, 0.1898], ["Si", 1.0, 0.5, 0.2338], ["Si", 0.1667, 0.8333, 0.2338], ["Si", 0.0, 0.0, 0.2338], ["Si", 0.1667, 0.3333, 0.2338], ["Si", 0.3333, 0.6667, 0.2338], ["Si", 0.3333, 0.1667, 0.2338], ["Si", 0.5, 0.5, 0.2338], ["Si", 0.6667, 0.8333, 0.2338], ["Si", 0.5, 1.0, 0.2338], ["Si", 0.6667, 0.3333, 0.2338], ["Si", 0.8333, 0.6667, 0.2338], ["Si", 0.8333, 0.1667, 0.2338], ["C", 0.1667, 0.6667, 0.2484], ["C", 0.3333, 0.0, 0.2484], ["C", 0.1667, 0.1667, 0.2484], ["C", 0.3333, 0.5, 0.2484], ["C", 0.5, 0.8333, 0.2484], ["C", 0.5, 0.3333, 0.2484], ["C", 0.6667, 0.6667, 0.2484], ["C", 0.8333, 0.0, 0.2484], ["C", 0.6667, 0.1667, 0.2484], ["C", 0.8333, 0.5, 0.2484], ["C", 0.0, 0.8333, 0.2484], ["C", 0.0, 0.3333, 0.2484], ["H", 0.1667, 0.6667, 0.2732], ["H", 0.3333, 0.0, 0.2732], ["H", 0.1667, 0.1667, 0.2732], ["H", 0.3333, 0.5, 0.2732], ["H", 0.5, 0.8333, 0.2732], ["H", 0.5, 0.3333, 0.2732], ["H", 0.6667, 0.6667, 0.2732], ["H", 0.8333, 0.0, 0.2732], ["H", 0.6667, 0.1667, 0.2732], ["H", 0.8333, 0.5, 0.2732], ["H", 0.0, 0.8333, 0.2732], ["H", 0.0, 0.3333, 0.2732], ["O", 0.0112, 0.5199, 0.847], ["O", 0.5503, 0.6208, 0.8481], ["Zr", 0.0662, 0.6686, 0.883], ["Zr", 0.0183, 0.0463, 0.7179], ["O", 0.6006, 0.9385, 0.8678], ["Zr", 0.0428, 0.9603, 0.8631], ["O", 0.1633, 0.3296, 0.9588], ["O", 0.847, 0.9116, 0.8639], ["O", 0.2957, 0.8863, 0.8613], ["O", 0.6732, 0.1381, 0.7818], ["O", 0.0966, 0.2678, 0.7931], ["O", 0.4347, 0.8836, 0.8038], ["O", 0.1331, 0.2576, 0.7336], ["O", 0.516, 0.2326, 0.7218], ["Zr", 0.5066, 0.8268, 0.7041], ["O", 0.8219, 0.172, 0.9623], ["O", 0.4756, 0.9791, 0.6729], ["O", 0.4653, 0.4875, 0.676], ["O", 0.4293, 0.6461, 0.7316], ["O", 0.9753, 0.44, 0.7886], ["Zr", 0.1014, 0.4055, 0.8252], ["Si", 0.6859, 0.6735, 0.9479], ["O", 0.3734, 0.3794, 0.9072], ["Zr", 0.8148, 0.8521, 0.773], ["Zr", 0.8479, 0.3345, 0.9343], ["O", 0.168, 0.0525, 0.8253], ["O", 0.2026, 0.6362, 0.9081], ["O", 0.1077, 0.1117, 0.9005], ["Zr", 0.2599, 0.913, 0.8158], ["O", 0.7457, 0.4375, 0.8258], ["Zr", 0.5092, 0.3111, 0.9221], ["O", 0.3422, 0.1742, 0.9617], ["O", 0.3256, 0.8364, 0.7272], ["O", 0.6622, 0.3338, 0.9606], ["O", 0.6495, 0.8338, 0.6743], ["Zr", 0.3456, 0.7229, 0.7719], ["Zr", 0.0021, 0.3343, 0.753], ["O", 0.8366, 0.8234, 0.7245], ["O", 0.6696, 0.8075, 0.9625], ["O", 0.8261, 0.1684, 0.6739], ["Zr", 0.1248, 0.6614, 0.7044], ["O", 0.658, 0.2194, 0.9049], ["Zr", 0.4752, 0.0192, 0.8864], ["Si", 0.5587, 0.3857, 0.7377], ["O", 0.0024, 0.0078, 0.6738], ["O", 0.4085, 0.3242, 0.816], ["Zr", 0.3134, 0.4495, 0.709], ["O", 0.8768, 0.5037, 0.8993], ["Zr", 0.9393, 0.6023, 0.8056], ["O", 0.6471, 0.3948, 0.7688], ["O", 0.3644, 0.1139, 0.9061], ["O", 0.8242, 0.6731, 0.9641], ["Zr", 0.1534, 0.3116, 0.9108], ["Zr", 0.5552, 0.2647, 0.8032], ["Zr", 0.6802, 0.0405, 0.8258], ["O", 0.5693, 0.1534, 0.843], ["Zr", 0.6423, 0.7716, 0.879], ["O", 0.3992, 0.369, 0.7452], ["Si", 0.7482, 0.2316, 0.6965], ["O", 0.0212, 0.9989, 0.7706], ["O", 0.1747, 0.8501, 0.9626], ["O", 0.6656, 0.5381, 0.7208], ["O", 0.0205, 0.003, 0.962], ["O", 0.3366, 0.6696, 0.9615], ["O", 0.0297, 0.7681, 0.8406], ["O", 0.1673, 0.3411, 0.6746], ["O", 0.3276, 0.1518, 0.6725], ["O", 0.2007, 0.0514, 0.7299], ["Si", 0.3585, 0.7257, 0.9258], ["O", 0.4213, 0.899, 0.9248], ["O", 0.738, 0.9127, 0.8072], ["O", 0.8575, 0.0925, 0.7472], ["O", 0.4692, 0.6922, 0.9078], ["O", 0.5412, 0.5194, 0.961], ["O", 0.5789, 0.3798, 0.8777], ["O", 0.0102, 0.5152, 0.673], ["O", 0.2099, 0.3776, 0.8617], ["O", 0.3644, 0.0941, 0.7853], ["O", 0.5957, 0.8784, 0.7528], ["O", 0.1578, 0.7415, 0.7872], ["Zr", 0.2197, 0.1761, 0.778], ["Zr", 0.4266, 0.4191, 0.8579], ["O", 0.8533, 0.2288, 0.84], ["O", 0.1589, 0.5218, 0.7333], ["O", 0.7096, 0.6788, 0.9117], ["Zr", 0.7769, 0.3494, 0.8638], ["Si", 0.6898, 0.055, 0.752], ["Si", 0.822, 0.6704, 0.711], ["O", 0.6354, 0.078, 0.7176], ["O", 0.8511, 0.3293, 0.7242], ["O", 0.2735, 0.5637, 0.8023], ["O", 0.9675, 0.3077, 0.9029], ["Zr", 0.1705, 0.9987, 0.9346], ["O", 0.1758, 0.8376, 0.6749], ["O", 0.9861, 0.4914, 0.9626], ["O", 0.0667, 0.8467, 0.9004], ["Zr", 0.3591, 0.0444, 0.7055], ["O", 0.3278, 0.6668, 0.6757], ["O", 0.6847, 0.3106, 0.6744], ["O", 0.9591, 0.6627, 0.7251], ["O", 0.8325, 0.6735, 0.6739], ["O", 0.8331, 0.6929, 0.7879]]}, "definitions": "The barrier for holes is the channel's valence edge less the insulator's, and that for electrons is the insulator's conduction edge less the channel's. By our own rule, the glass's valence edge passes over one filled level for every 20 anions, which in oxides usually puts it 0.2 to 0.7 eV under the highest, and with nitrogen can put it further. Its conduction edge passes over up to as many empty levels that are spread over fewer than ten atoms.", "run_times": ["r²SCAN and HSE06 on the channel's crystal (8 atoms): 8 s on 16 vCPUs (Intel Xeon).", "melt, quench and vibrations of the glass with PET-MAD, 6 runs (105 atoms): 1,976 to 2,163 s each on 4 vCPUs (AMD EPYC).", "r²SCAN relaxation of the glass in the DFT code, 6 runs (105 atoms): 172 to 545 s each on 16 vCPUs (AMD EPYC, Intel Xeon).", "levels of the glass in the DFT code, once with HSE06 and twice with dielectric-dependent PBE0, 6 runs (105 atoms): 219 to 463 s each on 16 vCPUs (AMD EPYC, Intel Xeon).", "melt and quench of the insulator on the channel with PET-MAD, 10 runs (270 atoms): 1,200 to 1,370 s each on 16 vCPUs (AMD EPYC).", "r²SCAN relaxation of the stack in the DFT code, 10 runs (366 atoms): 164 to 608 s each on 16 vCPUs (AMD EPYC, Intel Xeon)."]}